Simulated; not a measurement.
{"formula": "PuNb2O8", "space_group": "C2/m", "property": "effective masses", "method": {"name": "r²SCAN without spin–orbit coupling or phonons, as the bare bands' conductivity masses, averaged over each edge's carriers at 300 K", "program": "The DFT code and BoltzTraP2 26.3.1"}, "notes": ["A carrier's mass is the harmonic mean over directions.", "The distance to the next band is the least at one k-point, among the states within 0.1 eV of the edge.", "A density-of-states mass is that of one band with both spins which would hold as many carriers.", "The moments are held in their order, which a real crystal may have lost at 300 K. Another order, even of nearly the same energy, can halve or double a heavy mass.", "Values are capped at 50 mₑ. A heavier mass is only rough, and the interpolation's noise can make it far too light.", "In reality an actinide's 5f bands are much changed by spin–orbit coupling and by correlation, which are left out, so the figures for any edge that is made of them are only a rough guide.", "Coordinates of k are in the reciprocal axes of the conventional cell.", "The remaining notes are on the crystal's structure and ground state.", "A partly filled 5f shell has several states in r²SCAN, and a calculation can end in one that is up to 0.1 eV per atom above the lowest, with another gap and another ranking of the magnetic orders.", "r²SCAN puts the filled 5f levels of plutonium too high and the empty ones too low, so the real gap may be much wider than r²SCAN's, as it was by 1.5 to 2 eV in our tests of three dioxides.", "With spin–orbit coupling a gap in r²SCAN is usually too narrow, so it needn't be nearer the real one than the gap without.", "r²SCAN can choose the wrong magnetic order, or give one to a crystal that really has none."], "caution": "Some of these results are doubtful; see the notes after them.", "structure": {"cell": {"a": 9.281, "b": 5.816, "c": 5.227, "beta": 102.67}, "sites": [["Pu", "2a", 0, 0, 0], ["Nb", "4i", 0.3304, 0, 0.504], ["O", "4i", 0.109, 0, 0.7656], ["O", "4i", 0.4463, 0, 0.2628], ["O", "8j", 0.1692, 0.2153, 0.2915]], "relaxed_in": "r²SCAN", "starting_structure": "a calculated one from the Alexandria database"}, "values": {"electron_mass_mₑ": "over 50", "electron_masses_by_direction_mₑ": {"along b": "over 50", "at 25° from [101]": "over 50", "at 7° from [10−1]": "over 50"}, "electron_density_of_states_mass_mₑ": 30, "effective_density_of_conduction_states_at_300_K_per_cm3": 4e+21, "conduction_bottom_at": "zone-boundary point k = (1, 0, 0)", "distance_to_the_next_conduction_band_of_its_spin_eV": 0.35, "distance_to_the_conduction_bottom_of_the_other_spin_eV": 0.27, "hole_mass_mₑ": 5.2, "hole_masses_by_direction_mₑ": {"at 26° from [101]": 2.7, "along b": 6.3, "at 6° from [10−1]": 20}, "hole_density_of_states_mass_mₑ": 4.7, "effective_density_of_valence_states_at_300_K_per_cm3": 2.6e+20, "valence_top_at": "Γ", "distance_to_the_next_valence_band_of_its_spin_eV": 0.03, "distance_to_the_valence_top_of_the_other_spin_eV": 0.33}, "ground_state": {"method": "r²SCAN", "program": "dft", "energy_above_hull_meV_per_atom": 23, "magnetic_order": "ferromagnetic", "kind_of_order_is_decided_in_this_method": false}, "notes_on_the_results": {"notes": ["The conduction band comes within 0.02 eV of its bottom at Γ too.", "Electrons, whose edge lies at the zone-boundary point k = (1, 0, 0): 150 mₑ along b, 160 at 25° from [101] and 310 at 7° from [10−1], with a harmonic mean of 190. Their band comes within 0.02 eV of that edge at Γ, where the gap counts as direct. Their density-of-states mass, that of one band with both spins which would hold as many carriers as all their valleys do, is 29.6 mₑ. At the edge's own wavevector, the next band of its spin lies 0.59 eV higher. Among the states within 0.1 eV of the edge, that vertical distance falls to about 0.35 eV. The other spin's edge lies about 0.27 eV higher.", "The gap of these bands, 1.57 eV, is well under HSE06's, 3.21, so their edges may be other states than the real ones, or have other shapes.", "The remaining notes are on the crystal's structure and ground state.", "The ground state's moments on plutonium are the spins alone, without the orbital moments that spin–orbit coupling brings. The real moments on plutonium, and their order, may be quite different, or they may vanish.", "The magnetic order is undecided, since the lowest states are too close to rank with confidence.", "The gap depends on the order: in r²SCAN and on the same k-points, another state, with opposed spins and no net moment, has a gap that is 0.05 eV wider."], "on_the_method": {"known_error": "We have no test on magnets or on bands as narrow as its electrons' and holes', whose masses depend strongly on the functional, and whose real carriers often hop as small polarons."}}, "run_times": {"this_property": ["r²SCAN single point with band energies, 5 runs (11 atoms, 336 k-points, spin-polarised): from 26 s (bands at 320 k-points) to 66 s (bands at 305 k-points) on 16 vCPUs, summing to 3.6 min.", "BoltzTraP2, band interpolation and Boltzmann transport (11 atoms, 6 bands, 459 irreducible k-points): 11 s on 4 vCPUs (Intel Xeon).", "Together these used 58 vCPU-minutes."]}}